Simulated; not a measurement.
{"film": "hydrogenated amorphous silicon carbonitride (SiCN:H) with 39% H", "guest": "Cd", "method": "Plane-wave PAW DFT in our DFT code, at Γ, in fixed periodic cells with one added atom of the guest. Many starts were proposed by a learned potential, and r²SCAN found every structure here, with a cutoff of 330 eV, coarse grids and a held total spin. Energies are single points at those structures, with a free spin and the program's search for lower electronic states, in r²SCAN, r²SCAN+rVV10 and PBEsol at 570 eV, and in HSE06 and DD-PBE0 at 510 eV. (The cutoffs are smooth, and the program's warnings quote their upper ends, 10% higher.) Another method may prefer another site, spin or path than r²SCAN's. DD-PBE0 is PBE0 with 1/ε∞ of exact exchange, here 0.3. A full shell with a wide gap was tested for a magnetic state only in r²SCAN. There is no spin–orbit coupling, and no thermal or zero-point term. A cell's highest filled and lowest empty Kohn–Sham levels are given where they lie at the guest, shifted for its images, which can put them outside the gap.", "cells": "The film is modelled by 5 periodic cells, with no surface, which were chosen from 12 for a low energy and a wide gap. Each was built from chosen groups, with no dangling bond, by Wooten, Winer and Weaire's bond switching on our own rough springs, at a chosen 1.9 g/cm³, so its chemistry is assumed, and a deposited film has more defects. The learned potential PET-MAD-S 1.6 then relaxed each, with or without a brief anneal, and kept whichever of 50 or more local disturbances lowered it, and r²SCAN+rVV10 relaxed it to zero stress. This record uses 4 of them.", "check_against_measurements": "We found no measured energy of solution or charge level to check these against. Ten ions' bonds in silica, two silicate glasses and As₂Se₃ were a mean of 3.7% from those in X-ray absorption, and mostly too long, which missed our mark of 3%. The measured ions have compensating charges nearby, which these lack, and six are in a glass of another composition.", "known_errors": "Cells scatter by a median 0.14 eV, and in 10 trials another seed's first search moved the stablest energy by a mean of 0.15 eV (each about 6% of a typical one), and at worst by 0.65 eV. In cells four times as large, 9 energies at charge +1 moved by a mean of 0.02 eV (about 1%), 16 at +2 by 0.10 eV (2%), and 10 at higher charges by 0.25 eV (5%), and at worst by 0.53 eV. About a tenth of charged sites have a potential that is centred away from the guest, and can be further off. VASP's r²SCAN, at the same structures, differed from 21 energies of solution by a mean of 0.04 eV (1.5%). A search twice as hard found a site over 0.1 eV lower for 16 of 81 charges, and ended that much higher for 3. Real films have rarer and deeper sites, and other defects, than a few small cells do, and their density may differ.", "film_alone": {"atoms_in_a_cell": {"Si": 36, "N": 22, "C": 28, "H": 54}, "density_g_per_cm3": 1.89, "r²SCAN_permittivity_at_Γ_as_a_median_of_three_cells": {"static": 4.92, "optical": 3.31}, "gap_at_Γ_eV": {"r²SCAN": 4.04, "r²SCAN+rVV10": 3.95, "PBEsol": 3.52, "HSE06": 4.76, "DD-PBE0": 5.89}}, "definitions": "An energy of solution is that of moving one atom from its own crystal (hcp Cd, relaxed in each semilocal method on a dense mesh), or from the vacuum, to the lowest site found in a cell. Any electrons go to or from the middle of that method's gap. A real contact sets another Fermi level, and each eV higher adds the charge × 1 eV, so a negative energy needn't mean that the metal dissolves. A charge is the whole cell's, and needn't be the guest's oxidation state. Its images are corrected by Kumagai and Oba's scheme. Charges from 0 to +2 were tried. A learned potential relaxed over 100 starts in a cell, in its voids and its bonds, and at each charge r²SCAN relaxed the lowest few and some others. In cell 4 r²SCAN also started from low sites found there for Ag. The guest replaces no atom, so a slow reaction with the film could end lower. A charge has values only if r²SCAN leaves no loose electron, hole or spin in the film in at least half of the cells, though the film's own bonds may take up or give a pair of electrons. A level under 0 or over the gap lies in a band. Two of the film's atoms count as bonded up to 0.33 Å over their covalent radii's sum, unless both are Si, Ge, B or P and they share two or more N, O or C neighbours. A bond is listed as broken or made only if their distance also changes by over 0.5 Å, and a metal's contacts with metals, Si or Ge aren't listed.", "stablest_charge_at_mid-gap": {"r²SCAN": "0", "r²SCAN+rVV10": "0", "PBEsol": "0", "HSE06": "0", "DD-PBE0": "0"}, "its_mean_energy_of_solution_eV": {"from_its_crystal": {"r²SCAN": 0.93, "r²SCAN+rVV10": 0.88, "PBEsol": 1.03}, "from_the_free_atom": {"r²SCAN": -0.14, "r²SCAN+rVV10": -0.46, "PBEsol": -0.16, "HSE06": 0.12, "DD-PBE0": 0.1}}, "mean_charge_levels_over_the_valence_edge_eV": {"r²SCAN": {"+2/0": 0.7}, "r²SCAN+rVV10": {"+2/0": 0.72}, "PBEsol": {"+2/0": 0.63}, "HSE06": {"+2/0": 1.21}, "DD-PBE0": {"+2/0": 1.83}}, "methods_agree_on": {"the_stablest_charge": true, "the_sign_from_its_crystal": true, "the_sign_from_the_free_atom": false}, "by_charge": {"0": {"mean_from_its_crystal_eV": {"r²SCAN": 0.93, "r²SCAN+rVV10": 0.88, "PBEsol": 1.03}, "mean_from_the_free_atom_eV": {"r²SCAN": -0.14, "r²SCAN+rVV10": -0.46, "PBEsol": -0.16, "HSE06": 0.12, "DD-PBE0": 0.1}, "r²SCAN_lowest_sites": {"cell 1": {"from_its_crystal_eV": 0.9, "film's_bonds_changed": "none", "neighbours_Å": "none (the nearest is H at 2.89)", "guest's_Bader_charge_e": 0.08, "cell's_moment_μB": 0, "atoms_within_3.6_Å_of_the_guest_xyz": "H 2.87 0.33 0.12; H -2.60 0.28 -1.23; H -2.29 -2.02 -0.38; H -1.85 2.46 0.80; H 2.05 -0.84 2.38; H -0.15 -0.97 3.23; H -3.09 0.20 1.35; H 0.91 3.24 0.99"}, "cell 2": {"from_its_crystal_eV": 0.98, "film's_bonds_changed": "none", "neighbours_Å": "none (the nearest is H at 2.90)", "guest's_Bader_charge_e": 0.09, "cell's_moment_μB": 0, "atoms_within_3.6_Å_of_the_guest_xyz": "H 2.62 -1.16 -0.44; H -1.96 1.99 0.78; H 0.90 -1.02 -2.69; H -1.67 -2.31 -1.09; H -2.18 -1.07 1.98; H -3.13 0.27 -0.33; H -0.68 3.09 0.31; H 0.20 -1.72 2.69; H -1.71 -2.65 0.72; H 3.04 0.44 -1.05; N 1.26 -3.07 0.78; C 3.44 -0.44 -0.53; C -1.67 3.05 0.76"}, "cell 3": {"from_its_crystal_eV": 1.12, "film's_bonds_changed": "none", "neighbours_Å": "none (the nearest is H at 2.47)", "guest's_Bader_charge_e": 0.12, "cell's_moment_μB": 0, "highest_filled_level": {"over_the_film's_valence_edge_eV": 0.58, "share_on_the_guest": 0.53}, "atoms_within_3.6_Å_of_the_guest_xyz": "H 0.11 -0.05 2.47; H 0.45 2.42 -0.90; H -2.42 -0.84 -0.71; H 0.35 -2.28 -1.48; H -2.24 -0.03 2.08; H 0.20 -2.54 1.77; N 1.90 -0.37 -2.48; H 1.36 2.91 0.53; N 3.17 -0.94 0.06; N 0.32 -0.54 3.34; C 0.83 3.28 -0.34; Si 3.18 0.01 -1.36; Si 1.47 -2.07 -2.45"}, "cell 4": {"from_its_crystal_eV": 0.69, "film's_bonds_changed": {"broken": {"Si–C": 2}}, "neighbours_Å": "C 2.18, Si 2.44, Si 2.83", "guest's_Bader_charge_e": 0.41, "cell's_moment_μB": 0, "highest_filled_level": {"over_the_film's_valence_edge_eV": 0.36, "share_on_the_guest": 0.17}, "lowest_empty_level": {"over_the_film's_valence_edge_eV": 3.47, "share_on_the_guest": 0.09}, "atoms_within_3.6_Å_of_the_guest_xyz": "C 1.37 -1.18 1.22; Si -1.62 1.80 -0.27; H 0.59 -1.77 1.73; C 1.07 0.76 -2.48; Si 2.33 -0.06 -1.61; N 1.79 1.73 1.36; Si 2.07 0.21 2.25; H 1.27 2.41 1.90; H -2.15 2.42 0.99; Si 0.86 2.57 -2.17; C -0.62 3.21 -1.20; H 0.28 -3.00 -1.82; H -2.77 0.60 -2.09; C -3.16 1.07 -1.18"}}}, "+1": {"mean_from_its_crystal_eV": {"r²SCAN": 2.31, "r²SCAN+rVV10": 2.17, "PBEsol": 2.3}, "mean_from_the_free_atom_eV": {"r²SCAN": 1.24, "r²SCAN+rVV10": 0.84, "PBEsol": 1.11, "HSE06": 1.45, "DD-PBE0": 1.36}, "r²SCAN_lowest_sites": {"cell 1": {"from_its_crystal_eV": 2.28, "charge_correction_in_that_eV": 0.3, "film's_bonds_changed": "none", "neighbours_Å": "N 2.38, N 2.47, N 2.52", "guest's_Bader_charge_e": 0.65, "cell's_moment_μB": 1.0, "guest's_Hirshfeld_moment_μB": 0.57, "highest_filled_level": {"over_the_film's_valence_edge_eV": 0.16, "share_on_the_guest": 0.44}, "lowest_empty_level": {"over_the_film's_valence_edge_eV": 1.4, "share_on_the_guest": 0.45}, "atoms_within_3.6_Å_of_the_guest_xyz": "N -1.23 -2.03 -0.21; N 2.04 -1.36 0.23; N 1.15 -0.38 -2.22; H -1.85 -0.24 1.99; H -1.39 2.30 -0.60; H -1.83 -2.00 0.61; H 2.70 -0.60 0.41; H 0.72 2.43 1.40; H -1.54 0.78 -2.45; Si 1.94 -1.82 -1.47; H 1.69 2.82 -1.14; Si -2.24 -2.07 -1.68; Si -0.27 -3.53 -0.05; Si -0.08 -0.79 -3.48; C -1.39 3.30 -0.14; H -3.02 -0.83 -1.77"}, "cell 2": {"from_its_crystal_eV": 2.38, "charge_correction_in_that_eV": 0.27, "film's_bonds_changed": {"broken": {"Si–C": 1}, "made": {"Si–N": 1}}, "neighbours_Å": "H 2.31, C 2.40, N 2.61", "guest's_Bader_charge_e": 0.57, "cell's_moment_μB": 1.0, "guest's_Hirshfeld_moment_μB": 0.46, "highest_filled_level": {"over_the_film's_valence_edge_eV": 0.72, "share_on_the_guest": 0.32}, "lowest_empty_level": {"over_the_film's_valence_edge_eV": 1.75, "share_on_the_guest": 0.34}, "atoms_within_3.6_Å_of_the_guest_xyz": "H -0.45 -1.61 1.60; H 0.66 2.15 0.77; C -1.89 1.40 0.45; H 1.04 1.71 -1.48; N -0.26 -1.06 -2.37; H 1.97 -0.46 1.94; Si -0.72 2.35 1.39; H 2.09 -1.71 -0.89; N -2.59 -1.39 -0.54; Si -1.41 -2.19 -1.56; C -1.31 -1.56 2.30; C 0.99 1.60 -2.57; Si -0.52 0.59 -3.13; N 1.60 -0.22 2.86; Si -2.64 1.85 -1.15; Si -2.80 -1.59 1.19; N -0.66 1.65 2.99; N -0.77 -3.37 -0.42; N 2.47 -1.76 -1.83; H 3.46 0.61 0.54; N -2.04 1.23 -2.68"}, "cell 3": {"from_its_crystal_eV": 2.44, "charge_correction_in_that_eV": 0.33, "film's_bonds_changed": "none", "neighbours_Å": "N 2.32, N 2.58", "guest's_Bader_charge_e": 0.66, "cell's_moment_μB": 1.0, "guest's_Hirshfeld_moment_μB": 0.59, "highest_filled_level": {"over_the_film's_valence_edge_eV": -0.09, "share_on_the_guest": 0.48}, "lowest_empty_level": {"over_the_film's_valence_edge_eV": 1.11, "share_on_the_guest": 0.48}, "atoms_within_3.6_Å_of_the_guest_xyz": "N 2.05 -0.72 -0.80; N -0.83 -0.33 2.42; H -1.70 -0.02 1.99; H -0.89 -2.35 0.90; H 1.83 1.82 1.18; H 2.31 -0.14 2.02; Si 2.11 0.23 -2.26; H -0.60 2.54 -1.74; H -0.73 -2.00 -2.31; H 0.25 3.13 -0.32; Si -0.81 -2.09 2.38; N 2.19 1.80 -1.72; H -3.24 0.07 0.93; N 0.84 -0.15 -3.36"}, "cell 4": {"charge_correction_in_that_eV": 0.3, "film's_bonds_changed": "none", "neighbours_Å": "N 2.37, N 2.55", "guest's_Bader_charge_e": 0.66, "cell's_moment_μB": 1.0, "guest's_Hirshfeld_moment_μB": 0.57, "highest_filled_level": {"over_the_film's_valence_edge_eV": 0.12, "share_on_the_guest": 0.45}, "lowest_empty_level": {"over_the_film's_valence_edge_eV": 1.29, "share_on_the_guest": 0.47}, "atoms_within_3.6_Å_of_the_guest_xyz": "N -2.31 -0.52 0.01; N -0.65 1.96 -1.50; H 1.77 -1.58 0.94; H 0.08 1.80 2.16; N -0.95 -2.56 1.08; H 0.16 2.56 -1.45; H 1.15 -0.45 2.74; N 0.18 -0.60 2.96; H -1.34 -1.42 -2.41; H -1.59 2.39 1.29; Si -0.68 0.98 -2.96; H 1.60 0.07 -2.77; Si -2.94 0.58 1.18; N -2.36 2.12 0.70; H 2.47 -1.78 -1.29; C -1.79 -0.49 -2.75; H -0.39 -3.26 0.60; Si -2.47 -2.28 0.31; Si -0.58 0.94 3.20; Si -3.07 0.00 -1.52; Si -0.42 -2.25 2.70; C 2.52 -1.91 1.67; Si -2.16 2.71 -0.89"}}}, "+2": {"mean_from_its_crystal_eV": {"r²SCAN": 3.56, "r²SCAN+rVV10": 3.39, "PBEsol": 3.3}, "mean_from_the_free_atom_eV": {"r²SCAN": 2.49, "r²SCAN+rVV10": 2.05, "PBEsol": 2.1, "HSE06": 2.45, "DD-PBE0": 2.32}, "r²SCAN_lowest_sites": {"cell 1": {"from_its_crystal_eV": 3.89, "charge_correction_in_that_eV": 1.24, "film's_bonds_changed": "none", "neighbours_Å": "N 2.20, N 2.28, H 2.30, N 2.36", "guest's_Bader_charge_e": 1.16, "cell's_moment_μB": 0, "lowest_empty_level": {"over_the_film's_valence_edge_eV": 1.27, "share_on_the_guest": 0.33}, "atoms_within_3.6_Å_of_the_guest_xyz": "N 0.97 -1.41 1.37; N 1.62 0.62 -1.47; H -0.20 1.30 1.89; N -1.93 -1.31 -0.38; H 1.03 2.08 0.73; H -1.57 1.76 -1.12; C 0.56 2.09 1.72; H -2.69 -0.74 -0.01; N 1.44 -2.07 -1.36; Si -1.87 -0.62 -2.10; H 2.16 1.48 -1.30; N -0.31 -0.73 -2.90; Si 1.13 -2.81 0.17; C -2.28 1.17 -1.72; Si 2.71 -0.83 -1.33; Si 0.74 0.66 -3.04; Si 2.61 -0.89 1.91; Si 0.01 -2.03 2.76; H -2.24 -1.11 2.41; Si -1.94 -2.81 0.70; H 0.02 3.04 1.79"}, "cell 2": {"from_its_crystal_eV": 3.59, "charge_correction_in_that_eV": 1.18, "film's_bonds_changed": {"broken": {"Si–C": 1}, "made": {"Si–N": 1}}, "neighbours_Å": "C 2.22, N 2.32, N 2.67", "guest's_Bader_charge_e": 1.01, "cell's_moment_μB": 0, "lowest_empty_level": {"over_the_film's_valence_edge_eV": 0.84, "share_on_the_guest": 0.35}}, "cell 3": {"from_its_crystal_eV": 2.96, "charge_correction_in_that_eV": 0.95, "film's_bonds_changed": {"broken": {"Si–H": 1}, "made": {"Si–N": 1}}, "neighbours_Å": "H 1.66, N 2.24, N 2.35", "guest's_Bader_charge_e": 0.89, "cell's_moment_μB": 0, "atoms_within_3.6_Å_of_the_guest_xyz": "H 0.29 -1.09 1.22; N -0.74 2.07 -0.40; N 0.33 -0.41 -2.30; H 1.72 1.63 0.08; H -2.07 0.31 1.34; H -1.18 2.27 0.53; H 1.33 -0.37 -2.43; Si 0.85 2.83 -0.20; H 0.36 1.05 2.78; Si -0.30 -2.08 -2.17; H 1.47 -2.67 -0.50; H -0.10 -3.10 0.13; C 0.50 -3.07 -0.78; N -2.00 -1.75 -1.84; H 1.62 -1.38 2.57; H -3.46 0.14 0.27; Si -2.10 1.26 2.47; H -0.52 -0.32 3.46; C -0.50 0.77 3.41; Si -1.99 2.50 -1.55"}, "cell 4": {"from_its_crystal_eV": 3.79, "charge_correction_in_that_eV": 1.21, "film's_bonds_changed": "none", "neighbours_Å": "N 2.24, N 2.33, N 2.39", "guest's_Bader_charge_e": 1.17, "cell's_moment_μB": 0, "lowest_empty_level": {"over_the_film's_valence_edge_eV": 0.52, "share_on_the_guest": 0.42}, "atoms_within_3.6_Å_of_the_guest_xyz": "N -2.13 -0.64 -0.26; N -0.27 1.59 -1.68; N 0.37 -0.60 2.29; H 0.29 1.83 1.87; H 2.02 -1.72 0.59; H 1.38 -0.52 2.29; N -0.73 -2.67 0.68; H 0.52 2.24 -1.70; N -2.07 1.96 0.40; Si -2.76 0.48 0.92; Si -0.37 0.93 2.87; H -1.62 2.49 1.13; Si -0.20 -2.35 2.30; Si -1.81 2.51 -1.17; Si -2.29 -2.42 -0.02; Si -0.40 0.72 -3.25; H -1.15 -1.62 -2.70; Si -2.85 -0.13 -1.81; C -2.16 0.49 2.63; C -1.57 -0.67 -3.03; H -0.25 -3.48 0.28; H 1.85 -0.25 -3.06"}}}}, "doubts": ["Some of these results are doubtful; see the notes after them."], "notes_on_the_results": {"doubts": ["No lower charge than the stablest was tried.", "At charge +1 in cell 4, the film ends 0.07 eV lower in r²SCAN once the guest is taken out again, and that gain isn't counted.", "At charge +2 in cell 4, the film ends 0.07 eV lower in r²SCAN once the guest is taken out again, and that gain isn't counted."]}, "run_times": ["the guest's starting places, by geometry alone, 4 runs: 16 to 51 s each on 4 vCPUs (Intel Xeon).", "relaxations with a learned potential, and not DFT, 24 runs (141 atoms): 4 to 32 s each on one shared H100.", "relaxations at each charge, in r²SCAN at the searches' cutoff, in our DFT code, 4 runs (141 atoms): 1,481 to 1,662 s each on 8 vCPUs (AMD EPYC).", "single points in r²SCAN, then r²SCAN+rVV10, then PBEsol, with the search for lower states, in our DFT code, 16 runs (140 to 141 atoms): 51 to 242 s each on 8 vCPUs (AMD EPYC, AMD EPYC 9755, Intel Xeon).", "single points in HSE06, then DD-PBE0, with the search for lower states, in our DFT code, 4 runs (140 atoms): 12 to 20 s each on one H200.", "relaxations of the film with the guest taken out, in r²SCAN at the searches' cutoff, in our DFT code, 4 runs (140 atoms): 145 to 297 s each on 4 vCPUs (Intel Xeon).", "single points in HSE06, then DD-PBE0, with the search for lower states, in our DFT code, 6 runs (141 atoms): 18 to 33 s each on one H100.", "single points in r²SCAN, with the search for lower states, in our DFT code, 2 runs (140 atoms): 104 to 127 s each on 8 vCPUs (Intel Xeon).", "single points in HSE06, then DD-PBE0, with the search for lower states, in our DFT code, 6 runs (141 atoms): 120 to 490 s each on 16 vCPUs (Intel Xeon).", "relaxations at each charge, in r²SCAN at the searches' cutoff, in our DFT code, 3 runs (141 atoms): 93 to 150 s each on 4 vCPUs (AMD EPYC 9755).", "the free atom in r²SCAN, in our DFT code (1 atoms): 21 s on 8 vCPUs (AMD EPYC).", "the free atom in r²SCAN+rVV10, in our DFT code (1 atoms): 33 s on 8 vCPUs (AMD EPYC).", "the free atom in PBEsol, in our DFT code (1 atoms): 8 s on 8 vCPUs (AMD EPYC).", "the free atom in HSE06, in our DFT code (1 atoms): 29 s on 8 vCPUs (AMD EPYC).", "the free atom in DD-PBE0, in our DFT code (1 atoms): 51 s on 8 vCPUs (AMD EPYC).", "the guest's own crystal, relaxed in r²SCAN, in our DFT code (2 atoms): 21 s on 8 vCPUs (AMD EPYC).", "the guest's own crystal, relaxed in r²SCAN+rVV10, in our DFT code (2 atoms): 26 s on 8 vCPUs (AMD EPYC).", "the guest's own crystal, relaxed in PBEsol, in our DFT code (2 atoms): 16 s on 8 vCPUs (AMD EPYC)."]}